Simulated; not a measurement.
{"formula": "Y2Rh5As2", "space_group": "P4/mmm", "property": "electric field gradients and quadrupole couplings", "method": {"name": "r²SCAN", "program": "dft", "known_error": "In our tests on 74 crystals, 83 quadrupole couplings of various elements lay typically 10% from the measured ones, and within 25% four times in five, though small ones can be far off."}, "notes": ["The gradients are for atoms at rest. Vzz is the tensor's principal value of largest size. A coupling is the size of eQVzz/h, for the isotope's tabulated quadrupole moment Q (Stone, IAEA, INDC(NDS)-0833, 2021). A site's number counts its element's sites in the structure's order."], "caution": "Some of these results are doubtful; see the notes after them.", "structure": {"cell": {"a": 4.18, "c": 8.798}, "sites": [["Y", "1a", 0, 0, 0], ["Y", "1b", 0, 0, 0.5], ["Rh", "1c", 0.5, 0.5, 0], ["Rh", "4i", 0, 0.5, 0.2308], ["As", "2h", 0.5, 0.5, 0.3541]], "relaxed_in": "r²SCAN", "starting_structure": "a calculated one from the Alexandria database"}, "values": {"sites": {"Y1": {"Vzz_1e21_V_per_m2": 0.47, "asymmetry": 0.0}, "Y2": {"Vzz_1e21_V_per_m2": -8.51, "asymmetry": 0.0}, "Rh1": {"Vzz_1e21_V_per_m2": -6.24, "asymmetry": 0.0}, "Rh2": {"Vzz_1e21_V_per_m2": 1.66, "asymmetry": 0.22}, "As": {"Vzz_1e21_V_per_m2": 13.2, "asymmetry": 0.0, "Vzz_axis": "along c (towards a neighbouring As)", "isotope": "75As", "quadrupole_coupling_size_MHz": 99.6, "highest_NQR_line_MHz": 49.8}}}, "ground_state": {"method": "r²SCAN", "program": "dft", "energy_above_hull_meV_per_atom": 48, "magnetic_order": "none"}, "notes_on_the_results": {"notes": ["By Löwdin's projections, As's p orbital along the axis of Vzz holds 1.07 electrons, and the two across it 1.23 each on average. These counts move charge from anions to cations, so they compare only between sites with like neighbours, and to about 0.03 electron. In our tests an imbalance of under 0.2 electron followed the gradient poorly.", "At Y1, Y2, Rh1 and Rh2, a coarser mesh of k-points may change the gradient by up to a quarter, or by 0.04 × 10²¹ V/m² where it is small."]}, "run_times": {"this_property": ["r²SCAN single point with electric field gradients (9 atoms, 2,560 k-points): 17 s on 16 vCPUs (AMD EPYC).", "r²SCAN single point with electric field gradients (9 atoms, 1,210 k-points): 26 s on 4 vCPUs (AMD EPYC).", "r²SCAN single point (9 atoms, 576 k-points): 30 s on 4 vCPUs (AMD EPYC).", "Together these used 8.3 vCPU-minutes."]}}